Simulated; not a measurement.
{"formula": "Sc2CoZn", "space_group": "Cmcm", "property": "Bader charges", "method": {"name": "r²SCAN, with Bader's analysis of the density", "program": "our DFT code", "known_error": "In our tests on over 100 crystals, our DFT code's and VASP's mean charges of an element differed by 0.01 e in the median, and by about 0.3 e at most, in perchlorates, where our DFT code's match a calculation with all the electrons."}, "notes": ["A Bader charge is not an oxidation state: in a salt it's usually smaller, and in an alloy it also counts how the atoms share the space.", "Our own script averages the atoms' charges, and gives any maximum of the density on a bond between two like atoms of a non-metal or metalloid to those atoms.", "Electrons between the atoms, as in an electride, count as an atom's unless the density has a maximum there.", "The remaining notes are on the crystal's structure and ground state.", "r²SCAN puts the magnetic metals Cr, Fe and Co too low in energy beside many of their compounds, so one that has been made can seem unstable, most of all where that element is among its competing phases.", "r²SCAN can give a metal moments that are too large, or that the real one lacks, and can choose the wrong order."], "values": {"mean_charges_e": {"Sc": 1.44, "Co": -1.54, "Zn": -1.34}, "mean_basin_volumes_Å3": {"Sc": 11.6, "Co": 22.7, "Zn": 22.7}}, "structure": {"cell": {"a": 6.465, "b": 9.258, "c": 4.586}, "sites": [["Sc", "8g", 0.2396, 0.1241, 0.25], ["Co", "4c", 0, 0.8731, 0.25], ["Zn", "4c", 0, 0.3739, 0.25]], "relaxed_in": "r²SCAN", "starting_structure": "a calculated one from the Open Quantum Materials Database"}, "ground_state": {"method": "r²SCAN", "program": "our DFT code", "energy_above_hull_meV_per_atom": 35, "magnetic_order": "ferromagnetic"}, "notes_on_the_results": {"notes": ["The remaining notes are on the crystal's structure and ground state.", "The crystal lies 35 meV per atom above another structure of this formula, one from Alexandria in space group P4/mmm."]}, "run_times": {"this_property": ["Our DFT code, r²SCAN single point with Bader charges (8 atoms, 672 k-points, spin-polarised): 16 s on 16 vCPUs (AMD EPYC)."]}}